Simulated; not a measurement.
{"molecule": "pyrimidine", "what": "The cross section and rate for the ionisation of pyrimidine by electrons, with its polarisability, in the gas", "formula": "C4H4N2", "smiles": "c1cncnc1", "about": "Each species is calculated as one molecule in vacuum, in its lowest form found. Molecules are chosen to fill series, and some have never been made.", "series": ["The ions of aromatic heterocycles, in the gas"], "method": {"structure": "The lowest form found of the neutral, a singlet, from starts that the learned potential OrbMol-v2 proposed. It was relaxed in ωB97X-D3(BJ), in PySCF.", "cross_section": "The binary-encounter-Bethe (BEB) model of Kim and Rudd (Phys. Rev. A 50, 3954), a formula with no fitted constant, on the binding and kinetic energies of Hartree–Fock orbitals from PySCF 2.15.1. Those are in def2-TZVP. The level with the largest share (100%) of the orbital that ωB97X-D3(BJ)'s ion lacks is moved to ωB97M-V's vertical ionisation energy, as is any that lies above that, and the others keep Hartree–Fock's energies, which are often too deep. The rates depend strongly on those levels, so they're rougher than the peak. It's the total over all the ions that a collision gives, but leaves out excitation followed by autoionisation. Orbitals of like energies are listed together.", "on_G₀W₀'s_levels": "The same sum, on ωB97X-D3(BJ)'s orbitals in that basis, with their binding energies from PySCF's G₀W₀ (density-fitted, by analytic continuation), and with no level moved. Each estimates a band of the photoelectron spectrum, without spin–orbit coupling, though beyond about 20 eV a real band often breaks up into satellites. Levels that DFT puts deeper than 40 eV only keep DFT's energies, and are marked so. A level's make-up is Löwdin's, in the free atoms' orbitals.", "dipole_and_polarisability": "ωB97M-V without its VV10 term, in PySCF, with all electrons in x2c-TZVPPall and diffuse functions. The polarisability is the electronic part alone, from the dipole in small static fields."}, "checks_against_measurements": ["On 13 measured peak cross sections of main-group molecules (etchants, CO2 and halides of Si, Ga, Ge and Sn), BEB on Hartree–Fock's levels is off by a mean of 1.54 Å² (20.6%), and it misses the limits that were set beforehand (20% in values, 50% in their differences, and 85% of those with the right sign). Its mean signed error is -9.8%, and its largest is 3.71 Å². Its differences between related molecules are 38% off, and 10 of the 11 that are clearly not zero have the right sign. On those 13, BEB on G₀W₀'s levels is off by 22.7%, and misses the limits too. On 7 more (alcohols, oxides of nitrogen and C2H2), which are too few to judge, the two are off by 12.5% and 20.6%, or 16.1% and 19.5% with a rough value for SiMe4.", "The rates, and the cross sections away from the peak, aren't checked.", "On 240 measured photoelectron bands up to 20 eV, of 50 small closed-shell molecules with no metal (matched in order), G₀W₀ is off by a mean of 0.24 eV (1.6%) and at most 1.0 eV, which passes the limit of 3% that was set beforehand. On 58 measured first bands of closed shells, many with heavy atoms, G₀W₀ is off by a mean of 0.15 eV (1.3%) and at most 0.5 eV, which passes the limit of 3% that was set beforehand. Radicals' aren't checked.", "On 16 measured polarisabilities (of hydrides, halides, three metallocenes and OsO4), ωB97M-V is off by a mean of 0.31 Å³ (3.6%), which passes the limit of 6% that was set beforehand, as do its trends. Its mean signed error is -2.2%, and its largest is 0.93 Å³. Its differences between related molecules are 11% off, and 23 of the 23 that are clearly not zero have the right sign."], "vertical_ionisation_energy_eV": {"ωB97M-V": 9.92, "PBE0-D3(BJ)": 9.59, "r²SCAN-D4": 9.32, "B2GP-PLYP-D3(BJ)": 9.67, "CCSD(T)": 9.8}, "Hartree–Fock_orbitals_[binding_eV,kinetic_eV,electrons]": [[10.3, 30.5, 2], [11.3, 50.8, 2, "moved to the ionisation energy"], [11.6, 36.8, 2], [12.9, 49.8, 2], [15.8, 29.5, 2], [16.1, 38.5, 4], [17.7, 35.4, 2], [19.2, 45.4, 2], [20.1, 28.7, 2], [24.3, 45.0, 4], [29.3, 45.1, 2], [32.6, 55.7, 2], [35.8, 48.6, 2], [307.2, 435.9, 8], [423.8, 601.9, 4]], "BEB_cross_section_Å²": {"10 eV": 0.00789, "12 eV": 0.464, "15 eV": 1.51, "20 eV": 3.53, "30 eV": 6.98, "50 eV": 10.2, "70 eV": 11.0, "100 eV": 11.0, "200 eV": 8.92, "500 eV": 5.34, "1000 eV": 3.26}, "its_peak": {"eV": 80, "Å²": 11.1}, "BEB_rate_coefficient_for_Maxwellian_electrons_m³_per_s": {"kT = 2 eV": {"value": 2.5e-16, "with_the_methods'_highest_and_lowest_ionisation_energies": [2.5e-16, 2.9e-16]}, "kT = 3 eV": {"value": 2e-15, "with_the_methods'_highest_and_lowest_ionisation_energies": [2e-15, 2.2e-15]}, "kT = 5 eV": {"value": 1.3e-14, "with_the_methods'_highest_and_lowest_ionisation_energies": [1.3e-14, 1.4e-14]}, "kT = 10 eV": {"value": 7.1e-14, "with_the_methods'_highest_and_lowest_ionisation_energies": [7.1e-14, 7.3e-14]}}, "on_G₀W₀'s_levels": {"G₀W₀_levels_[binding_eV,kinetic_eV,electrons,make-up]": [[10.0, 51.6, 2, "76% N 2p"], [10.5, 32.8, 2, "84% C 2p"], [11.4, 39.0, 2, "60% N 2p, 38% C 2p"], [11.4, 51.6, 2, "59% N 2p"], [14.6, 31.0, 2, "55% C 2p, 40% N 2p"], [14.7, 39.1, 4, "54% C 2p, 23% H 1s"], [16.3, 36.2, 2, "52% C 2p, 32% H 1s"], [17.3, 45.9, 2, "59% C 2p, 34% N 2p"], [18.3, 29.0, 2, "49% C 2p, 27% H 1s"], [21.5, 45.9, 2, "29% N 2p, 27% C 2s"], [21.5, 45.9, 2, "36% C 2p, 26% C 2s"], [25.3, 46.2, 2, "58% C 2s"], [27.7, 56.9, 2, "46% N 2s, 29% C 2p"], [30.5, 49.2, 2, "38% N 2s, 34% C 2s"], [281.0, 435.4, 8, "99% C 1s", "DFT's"], [392.5, 601.3, 4, "100% N 1s", "DFT's"]], "BEB_cross_section_Å²": {"10 eV": 0.000547, "12 eV": 0.455, "15 eV": 1.61, "20 eV": 4.07, "30 eV": 7.93, "50 eV": 11.4, "70 eV": 12.3, "100 eV": 12.1, "200 eV": 9.77, "500 eV": 5.82, "1000 eV": 3.55}, "its_peak": {"eV": 78, "Å²": 12.3}, "BEB_rate_coefficient_for_Maxwellian_electrons_m³_per_s": {"kT = 2 eV": 2.6e-16, "kT = 3 eV": 2.2e-15, "kT = 5 eV": 1.5e-14, "kT = 10 eV": 8e-14}, "agreement": "Its first level, at 9.99 eV, is 1% above ωB97M-V's vertical ionisation energy. Its peak is 11% above that on Hartree–Fock's levels, and its rate at kT = 3 eV is 9% above theirs."}, "in_ωB97M-V": {"dipole_moment_D": 2.35, "mean_polarisability_Å³": 8.59}, "atoms_in_ωB97X-D3(BJ)_Å": "C 0.000 0.000 0.000; C 0.773 1.143 -0.136; N 2.081 1.150 0.113; C 2.606 -0.009 0.501; N 1.967 -1.164 0.666; C 0.660 -1.148 0.412; H -1.063 0.004 -0.205; H 0.334 2.085 -0.455; H 3.674 -0.013 0.706; H 0.128 -2.086 0.544", "run_times": ["ωB97X-D3(BJ) relaxations of a neutral species, with its vibrations, and its single points in four functionals and with spin–orbit coupling, and its ions at that structure, its Hartree–Fock orbitals and its dipole in small fields, in PySCF (10 atoms): 699 s on 4 vCPUs (Intel Xeon).", "ωB97X-D3(BJ) single points of a neutral and its cation, with the neutral's Hartree–Fock orbitals and G0W0 levels, in PySCF (10 atoms): 36 s on 4 vCPUs (AMD EPYC)."]}